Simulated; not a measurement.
{"formula": "La3Mg2Au3Sn", "space_group": "Amm2", "property": "surface energy and work function", "of": {"face": "(0 1 1)", "terminations": ["half a plane of La, with La at 1.13 Å and Au at 1.60 Å beneath it as cut", "half a plane of La, with Au at 0.73 Å beneath it as cut"]}, "method": {"name": "r²SCAN on a slab", "program": "dft", "known_error": "In our r²SCAN tests, work functions were 0.2 eV too low on average and up to 0.7 (37 faces of 16 crystals), and five elements' mean surface energies within 21% of measurement; compounds' are untested."}, "notes": ["The surface stress is rough: in our test on one face of a metal, it went from 0.8 to 1.9 N/m with the mesh and the thickness.", "The cut leaves half of one plane on each side, and a face that ends in a whole plane can have very different values.", "The cut breaks 13.4 La–Au (3.12 to 3.27 Å), 11.9 La–Mg (3.50 to 3.60 Å), 3.0 Au–Sn (3.15 Å), 3.0 La–La (3.96 Å), 3.0 La–Sn (3.45 Å) and 3.0 Mg–Au (2.99 Å) bonds per nm², for the two new faces together.", "The slab's two sides differ, so its energy and stress are their means, and any pair of numbers is in the order of the terminations.", "The slab is bare and stoichiometric. A learned potential (PET-OMat) chose its cut and starting positions, from which r²SCAN relaxed it, with its middle held. A reconstruction may have been missed, and no other thickness was tried.", "The values leave out spin–orbit coupling."], "values": {"mean_surface_energy_J_per_m2": 1.04, "work_function_eV": [2.72, 3.07], "mean_tensile_surface_stress_averaged_over_directions_N_per_m": 0.6, "outer_atoms_move_out_from_slab_middle_A": [{"La": -0.29}, {"La": -0.12}]}, "structure": {"cell": {"a": 4.36, "b": 13.253, "c": 7.892}, "sites": [["La", "2a", 0, 0, 0], ["La", "4d", 0, 0.2023, 0.3694], ["Mg", "4e", 0.5, 0.119, 0.6966], ["Au", "2a", 0, 0, 0.6049], ["Au", "4e", 0.5, 0.1722, 0.0642], ["Sn", "2b", 0.5, 0, 0.3395]], "relaxed_in": "r²SCAN", "starting_structure": "a guess, made by putting other elements into another crystal's structure, and relaxing or resizing it with learned potentials", "slab": {"atoms": 36, "thickness_A": 13.6, "surface_cell": {"a": 4.36, "b": 15.42, "gamma": 90.0}}}, "ground_state": {"method": "r²SCAN", "program": "dft", "energy_above_hull_meV_per_atom": 0, "magnetic_order": "none"}, "notes_on_the_results": {"notes": ["Another cut of this face gives 1.03 J/m², as the mean of its two sides."]}, "run_times": {"this_property": ["The learned potential PET-OMat, first guess at the structure, which DFT may not use (9 atoms): 14 s on 4 vCPUs (AMD EPYC).", "The learned potential PET-OMat, screening and relaxations of candidate slabs, 4 runs (at most 112 atoms): from 38 s (1 face) to 2.9 min (12 faces) on 16 vCPUs, summing to 5.5 min.", "r²SCAN relaxation in a fixed cell, 6 runs (cell with vacuum): from 24 s (18 atoms, 45 k-points, 5 steps) to 82 s (36 atoms, 27 k-points, 5 steps) on 16 vCPUs (AMD EPYC), summing to 5.0 min.", "r²SCAN single point, 11 runs: from 25 s (9 atoms, 1,105 k-points) to 3.6 min (36 atoms, 52 k-points, cell with vacuum) on 16 vCPUs, summing to 15 min.", "Together these used 6.9 vCPU-hours.", "These runs were for 6 cuts of its faces together."]}}